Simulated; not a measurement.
{"formula": "Cs3KCd2Cl8", "space_group": "P-3m1", "property": "Bader charges", "method": {"name": "r²SCAN+rVV10, with Bader's analysis of the density", "program": "our DFT code", "known_error": "In our tests on over 100 crystals, our DFT code's and VASP's mean charges of an element differed by 0.01 e in the median, and by about 0.3 e at most, in perchlorates, where our DFT code's match a calculation with all the electrons."}, "notes": ["A Bader charge is not an oxidation state: in a salt it's usually smaller, and in an alloy it also counts how the atoms share the space.", "Our own script averages the atoms' charges, and gives any maximum of the density on a bond between two like atoms of a non-metal or metalloid to those atoms.", "The remaining notes are on the crystal's structure and ground state.", "The gap of a halide in r²SCAN+rVV10 is typically 25 to 35% too narrow, by our tests."], "structure": {"cell": {"a": 7.556, "c": 9.859}, "sites": [["Cs", "1a", 0, 0, 0], ["Cs", "2d", "1/3", "2/3", 0.3918], ["K", "1b", 0, 0, 0.5], ["Cd", "2d", "1/3", "2/3", 0.8172], ["Cl", "2d", "1/3", "2/3", 0.0601], ["Cl", "6i", 0.1667, 0.8333, 0.6981]], "relaxed_in": "r²SCAN+rVV10", "starting_structure": "a calculated one from the Alexandria database"}, "values": {"mean_charges_e": {"Cs": 0.89, "K": 0.84, "Cd": 1.16, "Cl": -0.73}, "mean_basin_volumes_Å3": {"Cs": 41.7, "K": 18.9, "Cd": 20.1, "Cl": 37.7}}, "ground_state": {"method": "r²SCAN+rVV10", "program": "our DFT code", "energy_above_hull_meV_per_atom": 79, "magnetic_order": "none"}, "run_times": {"this_property": ["Our DFT code, r²SCAN+rVV10 single point with Bader charges (14 atoms, 100 k-points): 38 s on 4 vCPUs (Intel Xeon)."]}}